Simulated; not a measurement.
{"series": "the reactions of one O vacancy (at O96, a vacancy of O) in a stack of amorphous SiO₂ on amorphous InGaZnO₄, by the reagent", "what_changes": "the reagent", "about": "These values are gathered from the members' own records, and the series may have further members that aren't given here. A pair of members is compared in the methods that have both. The methods disagree on it if two put it in opposite orders, each by more than any stated margin, and it's otherwise too close to tell if one is within that margin. Signs are counted likewise. A percentage is null where the mean size is within the margin. Agreement between methods doesn't show that they're right.", "quantities": [{"quantity": "the barrier from the start, in eV", "methods_and_checks": [{"for": ["H that leaves"], "about": "Plane-wave PAW DFT, with waves that fade out about a cutoff of 510 eV and end at 561, the one k-point (¼, ¼, ¼) and 0.01 eV of Gaussian smearing. A learned potential proposed each route, and r²SCAN and HSE06 each relaxed its ends and its elastic band, unless a member's note says otherwise. The other hybrids are single points on HSE06's path, and the other functionals on r²SCAN's. Each member has its own lowest route, so the partner atoms can differ, as well as what the series changes. A route has a start and an end. Each is this route's own local minimum, with the reactants or the products side by side, and their lowest form can lie well under it. Against 10 measured activation energies of H₂'s reaction with dangling bonds and of the H's loss, with zero-point terms, HSE06 was 0.35 eV off on average (16% of their size). That missed our marks, but beat predicting no change between like cases. The others' mean misses were: HISS 0.36 eV (17%), r²SCAN 0.39 eV (18%). At the Si and Ge of a channel, its barriers counted from H₂ in the gas were on average 0.33 eV too low (21%), and its energies to free an H atom 0.48 eV too high (18%). Some of the measured barriers count from H₂ dissolved in the oxide, which could move that first error by 0.1 eV (6%) either way. Those are all in Si, SiGe, SiC or SiO₂, and no other material's, passivant's or step's energy was checked."}, {"for": ["HF", "H₂", "H₂O", "an H atom"], "about": "Plane-wave PAW DFT, with waves that fade out about a cutoff of 510 eV and end at 561, the one k-point (¼, ¼, ¼) and 0.01 eV of Gaussian smearing. A learned potential proposed each route, and r²SCAN and HSE06 each relaxed its ends and its elastic band, unless a member's note says otherwise. The other hybrids are single points on HSE06's path, and the other functionals on r²SCAN's. Each member has its own lowest route, so the partner atoms can differ, as well as what the series changes. A route has a start and an end. Each is this route's own local minimum, with the reactants or the products side by side, and their lowest form can lie well under it. A site alone was relaxed once from the clean stack's structure, with no search for lower forms. Against 10 measured activation energies of H₂'s reaction with dangling bonds and of the H's loss, with zero-point terms, HSE06 was 0.35 eV off on average (16% of their size). That missed our marks, but beat predicting no change between like cases. The others' mean misses were: HISS 0.36 eV (17%), r²SCAN 0.39 eV (18%). At the Si and Ge of a channel, its barriers counted from H₂ in the gas were on average 0.33 eV too low (21%), and its energies to free an H atom 0.48 eV too high (18%). Some of the measured barriers count from H₂ dissolved in the oxide, which could move that first error by 0.1 eV (6%) either way. Those are all in Si, SiGe, SiC or SiO₂, and no other material's, passivant's or step's energy was checked."}], "members": [{"member": "H that leaves", "note": "The step is Si–H–Si → Si–Si + H on a nearby anion, in a cell of charge +1.", "HSE06": 2.22, "HISS": 2.45, "r²SCAN": 2.23}, {"member": "HF", "note": "The step is Si–Si + HF → Si–F + H–Si. In r²SCAN an atom over 5 Å away moves by over 0.4 Å between the ends, so the energies may include a change in the stack itself. In r²SCAN another route's start, with the reactants placed otherwise, lies 0.06 eV under this one's, so the barrier from there is that much higher.", "HSE06": 1.67, "HISS": 1.74, "r²SCAN": 1.54, "r²SCAN+rVV10": 1.53, "RPBE": 1.73}, {"member": "H₂", "note": "The step is Si–Si + H₂ → Si–H + H–Si. In HSE06 and r²SCAN an atom over 5 Å away moves by over 0.4 Å between the ends, so the energies may include a change in the stack itself.", "HSE06": 2.55, "HISS": 2.67, "r²SCAN": 2.49, "r²SCAN+rVV10": 2.48, "RPBE": 2.62}, {"member": "H₂O", "note": "The step is Si–Si + H₂O → Si–OH + H–Si. The two paths differ in whether In21–O82 changes, so some of the functionals' spread may come from that.", "HSE06": 1.96, "HISS": 2.09, "r²SCAN": 1.87, "r²SCAN+rVV10": 1.86, "RPBE": 2.0}, {"member": "an H atom", "note": "The step is Si–Si + a free H atom → Si• + H–Si, or a bridge of H. In r²SCAN the start lies under 0.03 eV below the top, and so is hardly a minimum.", "HSE06": 0.06, "HISS": 0.08, "LC-ωPBE": 0.09, "r²SCAN": 0.01, "r²SCAN+rVV10": 0.01, "RPBE": 0.06}], "agreement": {"margin": 0.05, "all methods": {"on_each_member's_sign": {"agree": 4, "disagree": 0, "too_close_to_tell": 1}, "on_each_pair's_order": {"agree": 10, "disagree": 0}}, "HISS against HSE06": {"on_each_member's_sign": {"agree": 5, "disagree": 0}, "on_each_pair's_order": {"agree": 10, "disagree": 0}, "mean_difference": 0.114, "mean_absolute_difference_as_percent_of_the_mean_size": 6.7, "mean_absolute_difference_in_changes_between_members_as_percent_of_their_mean_size": 8.7}, "r²SCAN against HSE06": {"on_each_member's_sign": {"agree": 4, "disagree": 0, "too_close_to_tell": 1}, "on_each_pair's_order": {"agree": 10, "disagree": 0}, "mean_difference": -0.064, "mean_absolute_difference_as_percent_of_the_mean_size": 4.0, "mean_absolute_difference_in_changes_between_members_as_percent_of_their_mean_size": 5.8}, "r²SCAN+rVV10 against HSE06": {"on_each_member's_sign": {"agree": 3, "disagree": 0, "too_close_to_tell": 1}, "on_each_pair's_order": {"agree": 6, "disagree": 0}, "mean_difference": -0.09, "mean_absolute_difference_as_percent_of_the_mean_size": 5.8, "mean_absolute_difference_in_changes_between_members_as_percent_of_their_mean_size": 3.9}, "RPBE against HSE06": {"on_each_member's_sign": {"agree": 4, "disagree": 0}, "on_each_pair's_order": {"agree": 6, "disagree": 0}, "mean_difference": 0.0425, "mean_absolute_difference_as_percent_of_the_mean_size": 2.7, "mean_absolute_difference_in_changes_between_members_as_percent_of_their_mean_size": 3.0}}}, {"quantity": "the reverse barrier, in eV", "methods_and_checks": [{"for": ["H that leaves"], "about": "Plane-wave PAW DFT, with waves that fade out about a cutoff of 510 eV and end at 561, the one k-point (¼, ¼, ¼) and 0.01 eV of Gaussian smearing. A learned potential proposed each route, and r²SCAN and HSE06 each relaxed its ends and its elastic band, unless a member's note says otherwise. The other hybrids are single points on HSE06's path, and the other functionals on r²SCAN's. Each member has its own lowest route, so the partner atoms can differ, as well as what the series changes. A route has a start and an end. Each is this route's own local minimum, with the reactants or the products side by side, and their lowest form can lie well under it. Against 10 measured activation energies of H₂'s reaction with dangling bonds and of the H's loss, with zero-point terms, HSE06 was 0.35 eV off on average (16% of their size). That missed our marks, but beat predicting no change between like cases. The others' mean misses were: HISS 0.36 eV (17%), r²SCAN 0.39 eV (18%). At the Si and Ge of a channel, its barriers counted from H₂ in the gas were on average 0.33 eV too low (21%), and its energies to free an H atom 0.48 eV too high (18%). Some of the measured barriers count from H₂ dissolved in the oxide, which could move that first error by 0.1 eV (6%) either way. Those are all in Si, SiGe, SiC or SiO₂, and no other material's, passivant's or step's energy was checked."}, {"for": ["HF", "H₂", "H₂O"], "about": "Plane-wave PAW DFT, with waves that fade out about a cutoff of 510 eV and end at 561, the one k-point (¼, ¼, ¼) and 0.01 eV of Gaussian smearing. A learned potential proposed each route, and r²SCAN and HSE06 each relaxed its ends and its elastic band, unless a member's note says otherwise. The other hybrids are single points on HSE06's path, and the other functionals on r²SCAN's. Each member has its own lowest route, so the partner atoms can differ, as well as what the series changes. A route has a start and an end. Each is this route's own local minimum, with the reactants or the products side by side, and their lowest form can lie well under it. A site alone was relaxed once from the clean stack's structure, with no search for lower forms. Against 10 measured activation energies of H₂'s reaction with dangling bonds and of the H's loss, with zero-point terms, HSE06 was 0.35 eV off on average (16% of their size). That missed our marks, but beat predicting no change between like cases. The others' mean misses were: HISS 0.36 eV (17%), r²SCAN 0.39 eV (18%). At the Si and Ge of a channel, its barriers counted from H₂ in the gas were on average 0.33 eV too low (21%), and its energies to free an H atom 0.48 eV too high (18%). Some of the measured barriers count from H₂ dissolved in the oxide, which could move that first error by 0.1 eV (6%) either way. Those are all in Si, SiGe, SiC or SiO₂, and no other material's, passivant's or step's energy was checked."}], "members": [{"member": "H that leaves", "note": "The step is Si–H–Si → Si–Si + H on a nearby anion, in a cell of charge +1.", "HSE06": 1.92, "HISS": 2.04, "r²SCAN": 1.82}, {"member": "HF", "note": "The step is Si–Si + HF → Si–F + H–Si. In r²SCAN an atom over 5 Å away moves by over 0.4 Å between the ends, so the energies may include a change in the stack itself. In r²SCAN another route's start, with the reactants placed otherwise, lies 0.06 eV under this one's, so the barrier from there is that much higher.", "HSE06": 2.01, "HISS": 2.24, "r²SCAN": 2.06, "r²SCAN+rVV10": 2.08, "RPBE": 1.62}, {"member": "H₂", "note": "The step is Si–Si + H₂ → Si–H + H–Si. In HSE06 and r²SCAN an atom over 5 Å away moves by over 0.4 Å between the ends, so the energies may include a change in the stack itself.", "HSE06": 2.05, "HISS": 2.27, "r²SCAN": 2.03, "r²SCAN+rVV10": 2.04, "RPBE": 1.8}, {"member": "H₂O", "note": "The step is Si–Si + H₂O → Si–OH + H–Si. The two paths differ in whether In21–O82 changes, so some of the functionals' spread may come from that.", "HSE06": 1.82, "HISS": 2.08, "r²SCAN": 1.85, "r²SCAN+rVV10": 1.86, "RPBE": 1.46}], "agreement": {"margin": 0.05, "all methods": {"on_each_member's_sign": {"agree": 4, "disagree": 0}, "on_each_pair's_order": {"agree": 4, "disagree": 0, "too_close_to_tell": 2}}, "HISS against HSE06": {"on_each_member's_sign": {"agree": 4, "disagree": 0}, "on_each_pair's_order": {"agree": 4, "disagree": 0, "too_close_to_tell": 2}, "mean_difference": 0.208, "mean_absolute_difference_as_percent_of_the_mean_size": 10.6, "mean_absolute_difference_in_changes_between_members_as_percent_of_their_mean_size": 55.1}, "r²SCAN against HSE06": {"on_each_member's_sign": {"agree": 4, "disagree": 0}, "on_each_pair's_order": {"agree": 4, "disagree": 0, "too_close_to_tell": 2}, "mean_difference": -0.01, "mean_absolute_difference_as_percent_of_the_mean_size": 2.6, "mean_absolute_difference_in_changes_between_members_as_percent_of_their_mean_size": 64.1}, "r²SCAN+rVV10 against HSE06": {"on_each_member's_sign": {"agree": 3, "disagree": 0}, "on_each_pair's_order": {"agree": 2, "disagree": 0, "too_close_to_tell": 1}, "mean_difference": 0.0333, "mean_absolute_difference_as_percent_of_the_mean_size": 2.0, "mean_absolute_difference_in_changes_between_members_as_percent_of_their_mean_size": 34.8}, "RPBE against HSE06": {"on_each_member's_sign": {"agree": 3, "disagree": 0}, "on_each_pair's_order": {"agree": 2, "disagree": 0, "too_close_to_tell": 1}, "mean_difference": -0.333, "mean_absolute_difference_as_percent_of_the_mean_size": 17.0, "mean_absolute_difference_in_changes_between_members_as_percent_of_their_mean_size": 60.9}}}, {"quantity": "the reaction energy, in eV", "methods_and_checks": [{"for": ["H that leaves"], "about": "Plane-wave PAW DFT, with waves that fade out about a cutoff of 510 eV and end at 561, the one k-point (¼, ¼, ¼) and 0.01 eV of Gaussian smearing. A learned potential proposed each route, and r²SCAN and HSE06 each relaxed its ends and its elastic band, unless a member's note says otherwise. The other hybrids are single points on HSE06's path, and the other functionals on r²SCAN's. Each member has its own lowest route, so the partner atoms can differ, as well as what the series changes. A route has a start and an end. Each is this route's own local minimum, with the reactants or the products side by side, and their lowest form can lie well under it. Against 10 measured activation energies of H₂'s reaction with dangling bonds and of the H's loss, with zero-point terms, HSE06 was 0.35 eV off on average (16% of their size). That missed our marks, but beat predicting no change between like cases. The others' mean misses were: HISS 0.36 eV (17%), r²SCAN 0.39 eV (18%). At the Si and Ge of a channel, its barriers counted from H₂ in the gas were on average 0.33 eV too low (21%), and its energies to free an H atom 0.48 eV too high (18%). Some of the measured barriers count from H₂ dissolved in the oxide, which could move that first error by 0.1 eV (6%) either way. Those are all in Si, SiGe, SiC or SiO₂, and no other material's, passivant's or step's energy was checked."}, {"for": ["HF", "H₂", "H₂O"], "about": "Plane-wave PAW DFT, with waves that fade out about a cutoff of 510 eV and end at 561, the one k-point (¼, ¼, ¼) and 0.01 eV of Gaussian smearing. A learned potential proposed each route, and r²SCAN and HSE06 each relaxed its ends and its elastic band, unless a member's note says otherwise. The other hybrids are single points on HSE06's path, and the other functionals on r²SCAN's. Each member has its own lowest route, so the partner atoms can differ, as well as what the series changes. A route has a start and an end. Each is this route's own local minimum, with the reactants or the products side by side, and their lowest form can lie well under it. A site alone was relaxed once from the clean stack's structure, with no search for lower forms. Against 10 measured activation energies of H₂'s reaction with dangling bonds and of the H's loss, with zero-point terms, HSE06 was 0.35 eV off on average (16% of their size). That missed our marks, but beat predicting no change between like cases. The others' mean misses were: HISS 0.36 eV (17%), r²SCAN 0.39 eV (18%). At the Si and Ge of a channel, its barriers counted from H₂ in the gas were on average 0.33 eV too low (21%), and its energies to free an H atom 0.48 eV too high (18%). Some of the measured barriers count from H₂ dissolved in the oxide, which could move that first error by 0.1 eV (6%) either way. Those are all in Si, SiGe, SiC or SiO₂, and no other material's, passivant's or step's energy was checked."}], "members": [{"member": "H that leaves", "note": "The step is Si–H–Si → Si–Si + H on a nearby anion, in a cell of charge +1.", "HSE06": 0.3, "HISS": 0.41, "r²SCAN": 0.41}, {"member": "HF", "note": "The step is Si–Si + HF → Si–F + H–Si. In r²SCAN an atom over 5 Å away moves by over 0.4 Å between the ends, so the energies may include a change in the stack itself. In r²SCAN another route's start, with the reactants placed otherwise, lies 0.06 eV under this one's, so the barrier from there is that much higher.", "HSE06": -0.33, "HISS": -0.5, "r²SCAN": -0.52, "r²SCAN+rVV10": -0.55, "RPBE": 0.11}, {"member": "H₂", "note": "The step is Si–Si + H₂ → Si–H + H–Si. In HSE06 and r²SCAN an atom over 5 Å away moves by over 0.4 Å between the ends, so the energies may include a change in the stack itself.", "HSE06": 0.5, "HISS": 0.4, "r²SCAN": 0.46, "r²SCAN+rVV10": 0.44, "RPBE": 0.82}, {"member": "H₂O", "note": "The step is Si–Si + H₂O → Si–OH + H–Si. The two paths differ in whether In21–O82 changes, so some of the functionals' spread may come from that.", "HSE06": 0.14, "HISS": 0.0, "r²SCAN": 0.02, "r²SCAN+rVV10": 0.0, "RPBE": 0.54}], "agreement": {"margin": 0.05, "all methods": {"on_each_member's_sign": {"agree": 2, "disagree": 1, "too_close_to_tell": 1}, "on_each_pair's_order": {"agree": 5, "disagree": 0, "too_close_to_tell": 1}}, "HISS against HSE06": {"on_each_member's_sign": {"agree": 3, "disagree": 0, "too_close_to_tell": 1}, "on_each_pair's_order": {"agree": 5, "disagree": 0, "too_close_to_tell": 1}, "mean_difference": -0.075, "mean_absolute_difference_as_percent_of_the_mean_size": 40.9, "mean_absolute_difference_in_changes_between_members_as_percent_of_their_mean_size": 33.2}, "r²SCAN against HSE06": {"on_each_member's_sign": {"agree": 3, "disagree": 0, "too_close_to_tell": 1}, "on_each_pair's_order": {"agree": 5, "disagree": 0, "too_close_to_tell": 1}, "mean_difference": -0.06, "mean_absolute_difference_as_percent_of_the_mean_size": 36.2, "mean_absolute_difference_in_changes_between_members_as_percent_of_their_mean_size": 37.0}, "r²SCAN+rVV10 against HSE06": {"on_each_member's_sign": {"agree": 2, "disagree": 0, "too_close_to_tell": 1}, "on_each_pair's_order": {"agree": 3, "disagree": 0}, "mean_difference": -0.14, "mean_absolute_difference_as_percent_of_the_mean_size": 43.3, "mean_absolute_difference_in_changes_between_members_as_percent_of_their_mean_size": 19.3}, "RPBE against HSE06": {"on_each_member's_sign": {"agree": 2, "disagree": 1}, "on_each_pair's_order": {"agree": 3, "disagree": 0}, "mean_difference": 0.387, "mean_absolute_difference_as_percent_of_the_mean_size": 119.6, "mean_absolute_difference_in_changes_between_members_as_percent_of_their_mean_size": 14.5}}}, {"quantity": "the top's height over the separated reactants, with the site neutral, any molecule in the gas and any carrier at the band edge of amorphous InGaZnO₄, in eV", "methods_and_checks": ["Plane-wave PAW DFT, with waves that fade out about a cutoff of 510 eV and end at 561, the one k-point (¼, ¼, ¼) and 0.01 eV of Gaussian smearing. A learned potential proposed each route, and r²SCAN and HSE06 each relaxed its ends and its elastic band, unless a member's note says otherwise. The other hybrids are single points on HSE06's path, and the other functionals on r²SCAN's. Each member has its own lowest route, so the partner atoms can differ, as well as what the series changes. A route has a start and an end. Each is this route's own local minimum, with the reactants or the products side by side, and their lowest form can lie well under it. A site alone was relaxed once from the clean stack's structure, with no search for lower forms. Against 10 measured activation energies of H₂'s reaction with dangling bonds and of the H's loss, with zero-point terms, HSE06 was 0.35 eV off on average (16% of their size). That missed our marks, but beat predicting no change between like cases. The others' mean misses were: HISS 0.36 eV (17%), r²SCAN 0.39 eV (18%). At the Si and Ge of a channel, its barriers counted from H₂ in the gas were on average 0.33 eV too low (21%), and its energies to free an H atom 0.48 eV too high (18%). Some of the measured barriers count from H₂ dissolved in the oxide, which could move that first error by 0.1 eV (6%) either way. Those are all in Si, SiGe, SiC or SiO₂, and no other material's, passivant's or step's energy was checked."], "members": [{"member": "HF", "note": "The step is Si–Si + HF → Si–F + H–Si. In r²SCAN an atom over 5 Å away moves by over 0.4 Å between the ends, so the energies may include a change in the stack itself. In r²SCAN another route's start, with the reactants placed otherwise, lies 0.06 eV under this one's, so the barrier from there is that much higher.", "HSE06": 1.58, "HISS": 1.62, "r²SCAN": 1.28, "r²SCAN+rVV10": 1.12, "RPBE": 1.85}, {"member": "H₂", "note": "The step is Si–Si + H₂ → Si–H + H–Si. In HSE06 and r²SCAN an atom over 5 Å away moves by over 0.4 Å between the ends, so the energies may include a change in the stack itself.", "HSE06": 2.6, "HISS": 2.69, "r²SCAN": 2.47, "r²SCAN+rVV10": 2.37, "RPBE": 2.84}, {"member": "H₂O", "note": "The step is Si–Si + H₂O → Si–OH + H–Si. The two paths differ in whether In21–O82 changes, so some of the functionals' spread may come from that.", "HSE06": 1.86, "HISS": 1.92, "r²SCAN": 1.55, "r²SCAN+rVV10": 1.33, "RPBE": 2.27}, {"member": "an H atom", "note": "The step is Si–Si + a free H atom → Si• + H–Si, or a bridge of H. In r²SCAN the start lies under 0.03 eV below the top, and so is hardly a minimum.", "HSE06": 0.1, "HISS": 0.1, "LC-ωPBE": 0.13, "r²SCAN": -0.07, "r²SCAN+rVV10": -0.15, "RPBE": 0.21}], "agreement": {"margin": 0.05, "all methods": {"on_each_member's_sign": {"agree": 3, "disagree": 1}, "on_each_pair's_order": {"agree": 6, "disagree": 0}}, "HISS against HSE06": {"on_each_member's_sign": {"agree": 4, "disagree": 0}, "on_each_pair's_order": {"agree": 6, "disagree": 0}, "mean_difference": 0.0475, "mean_absolute_difference_as_percent_of_the_mean_size": 3.1, "mean_absolute_difference_in_changes_between_members_as_percent_of_their_mean_size": 3.7}, "r²SCAN against HSE06": {"on_each_member's_sign": {"agree": 3, "disagree": 1}, "on_each_pair's_order": {"agree": 6, "disagree": 0}, "mean_difference": -0.228, "mean_absolute_difference_as_percent_of_the_mean_size": 14.8, "mean_absolute_difference_in_changes_between_members_as_percent_of_their_mean_size": 8.6}, "r²SCAN+rVV10 against HSE06": {"on_each_member's_sign": {"agree": 3, "disagree": 1}, "on_each_pair's_order": {"agree": 6, "disagree": 0}, "mean_difference": -0.367, "mean_absolute_difference_as_percent_of_the_mean_size": 23.9, "mean_absolute_difference_in_changes_between_members_as_percent_of_their_mean_size": 14.3}, "RPBE against HSE06": {"on_each_member's_sign": {"agree": 4, "disagree": 0}, "on_each_pair's_order": {"agree": 6, "disagree": 0}, "mean_difference": 0.257, "mean_absolute_difference_as_percent_of_the_mean_size": 16.8, "mean_absolute_difference_in_changes_between_members_as_percent_of_their_mean_size": 12.0}}}]}